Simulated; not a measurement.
{"formula": "CaNi3CoO8", "space_group": "R-3m", "property": "magnetic moments under pressure", "method": {"name": "r²SCAN+U (U = 2.4 eV on Ni and 2.3 eV on Co), from cells of slightly less and more volume with the shape and atoms relaxed, at 0 K", "program": "dft", "known_error": "In our tests of r²SCAN on three strongly magnetic metals, the net moment's fall with pressure was within 12% of the measured one in two of them, but three times too small in YFe₂, and in 29 crystals whose d ln m/d ln V was 1 or more, another meta-GGA found no magnetic order in half, and typically differed by a factor of two in the rest."}, "notes": ["The remaining notes are on the crystal's structure and ground state.", "r²SCAN+U can choose the wrong magnetic order, or give one to a crystal that really has none."], "caution": "Some of these results are doubtful; see the notes after them.", "structure": {"cell": {"a": 5.596, "c": 16.502}, "sites": [["Ca", "3a", 0, 0, 0], ["Ni", "9d", 0.5, 0, 0.5], ["Co", "3b", 0, 0, 0.5], ["O", "6c", 0, 0, 0.2232], ["O", "18h", 0.1671, 0.8329, 0.1058]], "relaxed_in": "r²SCAN+U (U = 2.4 eV on Ni and 2.3 eV on Co)", "starting_structure": "a calculated one, made by putting other elements into a structure from the Materials Project or the Crystallography Open Database and relaxing it with the learned potential PET-OMat"}, "values": {"log_moment_slope_with_log_volume": 1.24, "hydrostatic_bulk_modulus_GPa": 93.8}, "ground_state": {"method": "r²SCAN+U", "program": "dft", "energy_above_hull_meV_per_atom": 52, "magnetic_order": "ferromagnetic", "kind_of_order_is_decided_in_this_method": false}, "notes_on_the_results": {"notes": ["With 2% less and more volume (steps of 0.02 in ln V), and the shape and atoms relaxed, in the same magnetic order, the pressure changes by +1.96 and −1.79 GPa, which is a bulk modulus of 93.8 GPa. Each 1% of volume changes a by 0.18% and c by 0.65%.", "The integral of the spin density's size, which is 0.18 μB per atom, changes by −2.39% when squeezed and by +2.57% when stretched, so d ln m/d ln V is 1.24. The net moment doesn't change.", "A small strain leads to a lower energy, so the structure may be unstable, and these results are for it with its symmetry kept.", "The remaining notes are on the crystal's structure and ground state.", "The magnetic order is undecided, since the lowest states are too close to rank with confidence.", "The ground state's Fermi level lies about 0.5 eV above a gap of about 0.9 eV, with 1 electron between them for every 13 atoms.", "The crystal comes out as a metal with its U, which suits insulators: a U favours moments, and an order of charges or orbitals that would open a gap can be missed."]}, "run_times": {"this_property": ["r²SCAN+U relaxation in a fixed cell, 5 runs (13 atoms, 675 k-points, spin-polarised): from 29 s (2 steps) to 41 s (3 steps) on 16 vCPUs (AMD EPYC), summing to 2.9 min."]}}